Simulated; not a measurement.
{"formula": "SrGa2O4", "space_group": "P2_1/c", "property": "band gap under pressure", "method": {"name": "r²SCAN, from cells of slightly less and more volume with the shape and atoms relaxed, at 0 K", "program": "dft", "known_error": "In our tests of r²SCAN on nine mostly stiff crystals without moments, the gap's dE/d ln V was on average 1.0 eV from the measured one and its dE/dP 7 meV per GPa, though a soft crystal's error per GPa can be many times that."}, "notes": ["The remaining notes are on the crystal's structure and ground state.", "The gap in r²SCAN is typically 20 to 30% too narrow, by our tests."], "values": {"gap_slope_with_pressure_meV_per_GPa": 35.3, "gap_slope_with_log_volume_eV": -2.89, "least_direct_gap_slope_with_log_volume_eV": -2.89, "hydrostatic_bulk_modulus_GPa": 81.8}, "structure": {"cell": {"a": 8.387, "b": 8.99, "c": 10.687, "beta": 93.98}, "sites": [["Sr", "4e", 0.0041, 0.2119, 0.3692], ["Sr", "4e", 0.4639, 0.7374, 0.151], ["Ga", "4e", 0.1777, 0.0559, 0.1402], ["Ga", "4e", 0.2201, 0.5645, 0.3697], ["Ga", "4e", 0.2945, 0.1078, 0.6206], ["Ga", "4e", 0.3043, 0.5948, 0.8901], ["O", "4e", 0.0212, 0.0114, 0.8203], ["O", "4e", 0.1524, 0.2439, 0.076], ["O", "4e", 0.2173, 0.5647, 0.0419], ["O", "4e", 0.2261, 0.7495, 0.2926], ["O", "4e", 0.2594, 0.5859, 0.5395], ["O", "4e", 0.2829, 0.0792, 0.2983], ["O", "4e", 0.3516, 0.0585, 0.7859], ["O", "4e", 0.4903, 0.161, 0.5669]], "relaxed_in": "r²SCAN", "starting_structure": "a calculated one from the Materials Project"}, "ground_state": {"method": "r²SCAN", "program": "dft", "energy_above_hull_meV_per_atom": 0, "band_gap_eV": 3.85, "magnetic_order": "none"}, "notes_on_the_results": {"notes": ["With 2% less and more volume (steps of 0.02 in ln V), and the shape and atoms relaxed, the pressure changes by +1.71 and −1.56 GPa, which is a bulk modulus of 81.8 GPa. Each 1% of volume changes a by 0.47%, b by 0.33% and c by 0.21%, and the angles too.", "The r²SCAN gap changes by +56 meV when squeezed and by −59 meV when stretched, so dE/d ln V is −2.89 eV and dE/dP is 35.3 meV per GPa.", "The gap stays direct, so the least direct gap has nearly the same slope."]}, "run_times": {"this_property": ["r²SCAN relaxation in a fixed cell, 7 runs (56 atoms, 54 k-points): from 56 s (3 steps) to 99 s (4 steps) on 16 vCPUs (AMD EPYC), summing to 9.0 min.", "r²SCAN single point with band energies, 3 runs (56 atoms, 12 k-points): from 26 s (bands at 22 k-points) to 40 s (bands at 47 k-points) on 16 vCPUs (AMD EPYC), summing to 96 s.", "Together these used 2.8 vCPU-hours."]}}